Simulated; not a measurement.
{"formula": "Zr2IrZn", "space_group": "P2_1/m", "property": "electric field gradients and quadrupole couplings", "method": {"name": "r²SCAN", "program": "dft", "known_error": "These runs use's own PAW data, which differ from the ground state's."}, "notes": ["The gradients are for atoms at rest. Vzz is the tensor's principal value of largest size. A coupling is the size of eQVzz/h, for the isotope's tabulated quadrupole moment Q (Stone, IAEA, INDC(NDS)-0833, 2021). A site's number counts its element's sites in the structure's order.", "Spin–orbit coupling is left out, which can move the gradients at and beside Ir. In our tests it moved some heavy elements' by next to nothing, and Bi's in Bi₂Se₃ by over half."], "caution": "Some of these results are doubtful; see the notes after them.", "values": {"sites": {"Zr1": {"Vzz_1e21_V_per_m2": -1.69, "asymmetry": 0.33, "isotope": "91Zr", "quadrupole_coupling_size_MHz": 7.19, "highest_NQR_line_MHz": 2.11}, "Zr2": {"Vzz_1e21_V_per_m2": -4.85, "asymmetry": 0.37, "isotope": "91Zr", "quadrupole_coupling_size_MHz": 20.6, "highest_NQR_line_MHz": 6.03}, "Ir": {"Vzz_1e21_V_per_m2": 30.7, "asymmetry": 0.19, "Vzz_axis": "at 26° to its shortest bond (to Zr)", "isotope": "191Ir", "quadrupole_coupling_size_MHz": 606, "highest_NQR_line_MHz": 305}, "Zn": {"Vzz_1e21_V_per_m2": 6.85, "asymmetry": 0.16, "isotope": "67Zn", "quadrupole_coupling_size_MHz": 20.2, "highest_NQR_line_MHz": 6.03}}}, "structure": {"cell": {"a": 5.613, "b": 4.338, "c": 6.743, "beta": 114.13}, "sites": [["Zr", "2e", 0.1712, 0.25, 0.4078], ["Zr", "2e", 0.7227, 0.25, 0.9207], ["Ir", "2e", 0.1447, 0.25, 0.7959], ["Zn", "2e", 0.6153, 0.25, 0.2982]], "relaxed_in": "r²SCAN", "starting_structure": "a calculated one from the Alexandria database"}, "ground_state": {"method": "r²SCAN", "program": "dft", "energy_above_hull_meV_per_atom": 0, "magnetic_order": "none"}, "notes_on_the_results": {"notes": ["By Löwdin's projections in the DFT code, Ir's d orbitals hold 8.01 electrons, and dxy + dx²−y² − (dxz + dyz)/2 − dz² is −0.01, with z along the axis of Vzz. These counts move charge from anions to cations, so they compare only between sites with like neighbours, and to about 0.03 electron. A positive imbalance makes Vzz more positive, but uneven p orbitals, which aren't counted, often outweigh it.", "The gradient at Ir is less sure than the known error says.", "At Zr1, Zr2 and Zn, a coarser mesh of k-points may change the gradient by up to a quarter, or by 0.04 × 10²¹ V/m² where it is small."]}, "run_times": {"this_property": ["r²SCAN single point with electric field gradients (8 atoms, 2,592 k-points): 44 s on 16 vCPUs (Intel Xeon).", "r²SCAN single point with electric field gradients on a coarser k-mesh as a check (8 atoms, 1,296 k-points): 63 s on 4 vCPUs (Intel Xeon).", "r²SCAN single point (8 atoms, 576 k-points): 15 s on 16 vCPUs (AMD EPYC).", "Together these used 20 vCPU-minutes."]}}